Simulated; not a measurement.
{"formula": "ErBi2O4Br", "space_group": "P4/mmm", "property": "phonon spectrum", "method": {"name": "harmonic phonons by finite displacements in r²SCAN", "program": "Our DFT code for the forces and phonopy 4.13 for the interpolation, with our own scripts for the force constants and sums", "known_error": "In our tests of r²SCAN on insulators without moments, the highest optical frequency at Γ, without any longitudinal shift, was typically 1.3% from the measured one (91 crystals) and the entropy at 298 K 1.2% (62), with nine in ten within about 6 and 4%, but one soft polar mode was 30% too low."}, "notes": ["The force constants are from frozen waves at 7 distinct wavevectors, on a superlattice that is at least 10 Å across.", "The LO–TO splitting is from Born charges and ε∞ found by perturbation theory in our DFT code with r²SCAN.", "The sums over the modes are given whether or not the crystal survives to each temperature, and leave out anharmonicity and thermal expansion.", "The sums also lack the part of the 4f electrons that are held in the core.", "An instability between the calculated wavevectors could be missed, as could a weak one to a uniform strain.", "The Debye temperature is that of a Debye spectrum with the same mean frequency, and can lie far from the usual one, which rests on the sound waves.", "The dispersion's lines are in the reciprocal axes of the conventional cell, and run from Γ up to the wave that doubles the primitive cell. A point with * is interpolated, which is least sure for the lowest branches, and can make a real mode imaginary. At ζ = 0 the longitudinal modes have their shift for that direction.", "The vibrations are calculated without spin–orbit coupling, which can shift them with such heavy atoms.", "Our tests of these vibrations against measurement had no crystal with a partly filled 4f shell in the core.", "The remaining notes are on the crystal's structure and ground state.", "Er is calculated as trivalent, with its 4f electrons held in the core, so their moment and levels are left out. Its PAW file is pslibrary's, regenerated with an added f projector that was set by agreement with VASP.", "The gap in r²SCAN is typically 20 to 30% too narrow, by our tests.", "With spin–orbit coupling a gap in r²SCAN is usually too narrow, so it needn't be nearer the real one than the gap without.", "The ground state's values with spin–orbit coupling are our DFT code's without it, plus the changes that VASP finds in r²SCAN, since our DFT code can't add it with our PAW files that hold 4f electrons in the core."], "caution": "The crystal's structure or ground state is in some doubt; see the notes after the results.", "structure": {"cell": {"a": 3.858, "c": 9.241}, "sites": [["Er", "1a", 0, 0, 0], ["Bi", "2h", 0.5, 0.5, 0.2666], ["O", "4i", 0, 0.5, 0.1464], ["Br", "1b", 0, 0, 0.5]], "relaxed_in": "r²SCAN", "starting_structure": "a measured one from the Crystallography Open Database"}, "values": {"has_imaginary_modes": false, "highest_frequency_cm-1": 590, "optical_frequencies_at_gamma_cm-1": [59, 59, 71, 71, 79, 105, 105, 126, 193, 270, 270, 277, 277, 310, 419, 444, 470, 470, 470, 470, 553], "frequencies_at_zone_boundary_cm-1": {"Z": [23, 23, 41, 51, 51, 73, 73, 93, 106, 106, 137, 194, 270, 270, 276, 276, 311, 444, 469, 469, 471, 471, 529, 553], "X": [71, 73, 74, 74, 75, 91, 100, 101, 101, 147, 164, 166, 248, 370, 377, 390, 397, 404, 412, 432, 456, 496, 506, 522], "R": [71, 72, 75, 75, 80, 89, 91, 101, 109, 137, 165, 168, 250, 370, 378, 388, 398, 404, 412, 431, 459, 491, 505, 526], "M": [80, 97, 97, 102, 102, 111, 114, 127, 136, 136, 169, 179, 179, 232, 262, 274, 289, 289, 403, 403, 470, 546, 560, 590], "A": [81, 98, 98, 100, 100, 111, 119, 121, 136, 136, 169, 179, 179, 232, 262, 274, 289, 289, 402, 402, 472, 544, 567, 584]}, "dispersion_cm-1": {"(ζ, 0, 0)": {"ζ = 0": [0, 0, 0, 59, 59, 71, 79, 85, 105, 108, 126, 193, 270, 277, 277, 310, 413, 419, 444, 470, 470, 470, 546, 553], "ζ = 1/8*": [19, 31, 47, 63, 70, 72, 80, 90, 105, 112, 131, 182, 280, 285, 288, 315, 414, 415, 438, 467, 468, 475, 541, 551], "ζ = 1/4*": [42, 55, 69, 74, 74, 81, 95, 95, 103, 121, 146, 168, 274, 310, 318, 340, 406, 421, 431, 456, 459, 486, 530, 541], "ζ = 3/8*": [64, 68, 71, 74, 75, 92, 98, 101, 102, 139, 161, 163, 256, 348, 359, 364, 397, 415, 434, 444, 445, 494, 515, 528], "ζ = 1/2": [71, 73, 74, 74, 75, 91, 100, 101, 101, 147, 164, 166, 248, 370, 377, 390, 397, 404, 412, 432, 456, 496, 506, 522]}, "(ζ, ζ, 0)": {"ζ = 0": [0, 0, 0, 59, 59, 71, 79, 85, 105, 108, 126, 193, 270, 277, 277, 310, 413, 419, 444, 470, 470, 470, 546, 553], "ζ = 1/8*": [28, 33, 66, 72, 74, 77, 80, 94, 105, 120, 132, 177, 259, 263, 306, 327, 414, 428, 429, 456, 464, 488, 539, 553], "ζ = 1/4*": [61, 63, 75, 89, 90, 92, 96, 99, 118, 148, 151, 161, 232, 255, 282, 337, 384, 404, 436, 443, 445, 527, 528, 563], "ζ = 3/8*": [78, 88, 92, 97, 98, 99, 105, 122, 123, 147, 171, 172, 214, 237, 260, 307, 313, 327, 416, 421, 461, 538, 554, 581], "ζ = 1/2": [80, 97, 97, 102, 102, 111, 114, 127, 136, 136, 169, 179, 179, 232, 262, 274, 289, 289, 403, 403, 470, 546, 560, 590]}, "(0, 0, ζ)": {"ζ = 0": [0, 0, 0, 59, 59, 71, 71, 105, 105, 114, 126, 194, 270, 270, 277, 277, 310, 444, 470, 470, 470, 470, 529, 553], "ζ = 1/8*": [8, 8, 14, 58, 58, 72, 72, 105, 105, 110, 129, 194, 270, 270, 277, 277, 310, 444, 470, 470, 470, 470, 529, 553], "ζ = 1/4*": [15, 15, 27, 55, 55, 72, 72, 103, 106, 106, 133, 194, 270, 270, 277, 277, 310, 444, 469, 469, 470, 470, 529, 553], "ζ = 3/8*": [21, 21, 37, 52, 52, 73, 73, 96, 106, 106, 136, 194, 270, 270, 276, 276, 311, 444, 469, 469, 471, 471, 529, 553], "ζ = 1/2": [23, 23, 41, 51, 51, 73, 73, 93, 106, 106, 137, 194, 270, 270, 276, 276, 311, 444, 469, 469, 471, 471, 529, 553]}}, "density_of_states": {"bin_width_cm-1": 40, "percent_of_modes": [1, 14, 22, 7, 6, 1, 6, 6, 5, 3, 10, 7, 3, 8, 1]}, "mean_frequency_cm-1": 254, "mean_frequency_by_element_cm-1": {"Er": 125, "Bi": 116, "O": 397, "Br": 85}, "debye_temperature_of_the_mean_frequency_K": 486, "widest_gap_cm-1": 0, "zero_point_energy_meV_per_atom": 47.2, "vibrational_free_energy_meV_per_atom": {"50 K": 47, "100 K": 43, "200 K": 27, "298 K": 2, "600 K": -115, "1000 K": -327}, "vibrational_entropy_J_per_K_mol_atoms": {"50 K": 3.6, "100 K": 10.0, "200 K": 20.6, "298 K": 28.6, "600 K": 44.5, "1000 K": 56.9}, "isochoric_heat_capacity_J_per_K_mol_atoms": {"50 K": 6.6, "100 K": 12.1, "200 K": 18.4, "298 K": 21.3, "600 K": 23.9, "1000 K": 24.6}, "isochoric_specific_heat_at_298_K_J_per_g_K": 0.234, "mean_on_site_force_constant_N_per_m": {"Er": 184, "Bi": 221, "O": 160, "Br": 37}, "rms_displacement_along_one_axis_at_298_K_Å": {"Er": 0.076, "Bi": 0.074, "O": 0.084, "Br": 0.12}, "rms_displacement_along_one_axis_at_0_K_Å": {"Er": 0.031, "Bi": 0.03, "O": 0.056, "Br": 0.051}, "rms_displacement_by_axis_at_298_K_Å": {"Er": {"c": 0.087, "perpendicular to c": 0.07}, "Bi": {"c": 0.076, "perpendicular to c": 0.073}, "O": {"c": 0.094, "perpendicular to c": 0.079}, "Br": {"c": 0.129, "perpendicular to c": 0.115}}}, "ground_state": {"method": "r²SCAN", "program": "our DFT code", "energy_above_hull_meV_per_atom": 0, "magnetic_order_without_4f_moments": "none"}, "notes_on_the_results": {"notes": ["The optical frequencies at Γ are without the shift of the longitudinal modes, which takes none above the highest.", "The zone's boundary is listed only where a wave doubles the cell. The softest mode there has 66% of its kinetic energy on Bi and 25% on Er, and moves the atoms mostly perpendicular to c.", "The spectrum has no gap wider than 6 cm⁻¹.", "The remaining notes are on the crystal's structure and ground state.", "The ground state's band edges weren't searched for again with spin–orbit coupling, so its gap with that may be too wide."]}, "run_times": {"this_property": ["Our DFT code, r²SCAN single point, 9 runs (8 atoms, 256 k-points): 17 to 49 s each on 4 vCPUs (AMD EPYC), summing to 6.0 min.", "Our DFT code, r²SCAN single point, 24 runs: from 20 s (16 atoms, 128 k-points) to 72 s (32 atoms, 64 k-points) on 16 vCPUs (AMD EPYC), summing to 12 min.", "Our DFT code, r²SCAN DFPT permittivity and Born charges with their ground state (8 atoms, 100 k-points, 400-point k-mesh for the field's response in a reduced basis, 1,176-point k-mesh for the sum of the electric susceptibility): 2.2 min on 4 vCPUs (AMD EPYC).", "phonopy, phonon spectrum and thermal properties from given force constants (8 atoms): 2 s on 4 vCPUs (AMD EPYC).", "phonopy, phonon density of states from given force constants (8 atoms): 2 s on 4 vCPUs (AMD EPYC).", "phonopy, phonon dispersion from given force constants (8 atoms): 1 s on 4 vCPUs (AMD EPYC).", "Together these used 3.9 vCPU-hours."]}}